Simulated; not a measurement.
{"formula": "PuTiO5", "space_group": "C2/m", "property": "band gap", "method": {"name": "HSE06, without phonons or spin–orbit coupling", "program": "dft", "known_error": "We have no test on such magnets, and in our tests on four magnetic dioxides of actinides HSE06 missed the measured gap by 0.3 eV on average."}, "notes": ["Whether the gap is direct is judged in the zone of the magnetic cell, which is twice as large as the crystal's primitive cell and folds its bands.", "Spin–orbit coupling, which is left out, splits a partly filled f shell, and may change this gap markedly.", "The remaining notes are on the crystal's structure and ground state.", "A partly filled 5f shell has several states in r²SCAN, and a calculation can end in one that is up to 0.1 eV per atom above the lowest, with another gap and another ranking of the magnetic orders. An order of the 5f electrons can distort a crystal far more here than it really does: in our tests it strained a cubic one by 3.5%.", "r²SCAN puts the filled 5f levels of plutonium too high and the empty ones too low, so the real gap may be much wider than r²SCAN's, as it was by 1.5 to 2 eV in our tests of three dioxides.", "r²SCAN can choose the wrong magnetic order, or give one to a crystal that really has none."], "caution": "The crystal's structure or ground state is in some doubt; see the notes after the results.", "values": {"band_gap_eV": 2.46, "gap_type": "indirect", "least_direct_gap_eV": 2.61, "band_gap_with_spin_orbit_eV": null}, "structure": {"cell": {"a": 9.956, "b": 3.71, "c": 6.292, "beta": 129.17}, "sites": [["Pu", "2a", 0, 0, 0], ["Ti", "2d", 0, 0.5, 0.5], ["O", "2c", 0, 0, 0.5], ["O", "4i", 0.2322, 0, 0.2825], ["O", "4i", 0.4637, 0, 0.1614]], "relaxed_in": "r²SCAN", "starting_structure": "a calculated one from the Alexandria database"}, "ground_state": {"method": "r²SCAN", "program": "dft", "energy_above_hull_meV_per_atom": 94, "band_gap_eV": 1.08, "band_gap_with_spin_orbit_eV": 1.06, "magnetic_order": "antiferromagnetic"}, "notes_on_the_results": {"notes": ["HSE06 with spin–orbit coupling isn't set up here for magnets. The change that the coupling makes in r²SCAN would leave a gap of 2.44 eV, but what it does to this partly filled shell there needn't hold in HSE06.", "The remaining notes are on the crystal's structure and ground state.", "The crystal's relaxation began in space group Immm with 7 atoms in the primitive cell, and didn't keep that symmetry.", "The ground state's moments on plutonium are the spins alone, without the orbital moments that spin–orbit coupling brings. The real moments on plutonium, and their order, may be quite different, or they may vanish."]}, "run_times": {"this_property": ["HSE06 single point with band energies, 2 runs (14 atoms, 60 k-points, bands at 7 k-points, spin-polarised): 7.9 to 9.1 min each on 16 vCPUs (Intel Xeon).", "PBEsol+U single point, 2 runs (14 atoms, 16 k-points, spin-polarised): 11 to 22 s each on 4 vCPUs (Intel Xeon).", "PBEsol+U search for the lowest filling of the orbitals (14 atoms, 16 k-points, spin-polarised, light settings): 2.8 min on 4 vCPUs (Intel Xeon).", "Together these used 4.8 vCPU-hours."]}}